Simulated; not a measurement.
{"formula": "MoO3", "space_group": "P2_1/c", "property": "band gap under pressure", "method": {"name": "r²SCAN, from cells of slightly less and more volume with the shape and atoms relaxed, at 0 K", "program": "dft", "known_error": "In our tests of r²SCAN on nine mostly stiff crystals without moments, the gap's dE/d ln V was on average 1.0 eV from the measured one and its dE/dP 7 meV per GPa, though a soft crystal's error per GPa can be many times that."}, "notes": ["The remaining notes are on the crystal's structure and ground state.", "The gap in r²SCAN is typically 20 to 30% too narrow, by our tests."], "caution": "Some of these results are doubtful; see the notes after them.", "values": {"gap_slope_with_pressure_meV_per_GPa": null, "gap_slope_with_log_volume_eV": null, "least_direct_gap_slope_with_log_volume_eV": null, "hydrostatic_bulk_modulus_GPa": null}, "structure": {"cell": {"a": 7.19, "b": 7.621, "c": 10.529, "beta": 131.95}, "sites": [["Mo", "4e", 0.0381, 0.0437, 0.2871], ["Mo", "4e", 0.4582, 0.5352, 0.7084], ["O", "4e", 0.0226, 0.239, 0.7297], ["O", "4e", 0.2074, 0.0135, 0.9976], ["O", "4e", 0.2139, 0.0536, 0.5039], ["O", "4e", 0.2838, 0.5354, 0.2831], ["O", "4e", 0.2859, 0.5361, 0.7879], ["O", "4e", 0.4901, 0.7389, 0.2074]], "relaxed_in": "r²SCAN", "starting_structure": "a calculated one from the Materials Project"}, "ground_state": {"method": "r²SCAN", "program": "dft", "energy_above_hull_meV_per_atom": 0, "band_gap_eV": 1.96, "magnetic_order": "none"}, "notes_on_the_results": {"notes": ["Under pressure the cell's shape doesn't follow smoothly, so the numbers that follow may be far off, and don't count as results. With 2% less and more volume (steps of 0.02 in ln V), and the shape and atoms relaxed, the pressure changes by +0.66 and −0.61 GPa, which is a bulk modulus of 32.0 GPa. Each 1% of volume changes a by 0.08%, b by 0.42% and c by 0.45%, and the angles too. The r²SCAN gap changes by +15 meV when squeezed and by −5 meV when stretched. Those make no single slope. The squeezed side alone gives a dE/d ln V of −0.75 eV and the stretched side −0.23, and neither counts as a result. The least direct gap changes by +15 meV when squeezed and by −5 meV when stretched. Those make no single slope. The squeezed side alone gives a dE/d ln V of −0.75 eV and the stretched side −0.23, and neither counts as a result."]}, "run_times": {"this_property": ["r²SCAN relaxation in a fixed cell, 9 runs (32 atoms, 96 k-points): from 34 s (3 steps) to 2.7 min (8 steps) on 16 vCPUs, summing to 14 min.", "r²SCAN single point with band energies, 3 runs (32 atoms, 24 k-points, bands at 34 k-points): 10 s each on 16 vCPUs (AMD EPYC), summing to 30 s.", "Together these used 3.9 vCPU-hours."]}}